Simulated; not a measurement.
{"formula": "ZnS", "space_group": "P3m1", "property": "orbital make-up of the electronic states", "method": {"name": "r²SCAN, with Löwdin's projections of the states", "program": "our DFT code", "known_error": "In our tests on 61 crystals, our DFT code and VASP agreed within 0.05 eV on a centre and 1 point on a share nine times in ten, but another choice of orbitals often changes a share by 10 to 60% of itself, and typically moves a centre by 0.1 eV, or by 0.3 for an early metal's d and 0.7 for a metal's p."}, "notes": ["Our DFT code projects the states on free atoms' orbitals, made orthogonal by Löwdin's method, and our own script averages over energy, so counts and shares are approximate.", "A shell's centre is the mean energy of the middle 80% of its filled states, over all its element's atoms, and its marks are the means around their 10% and 90% points. Its count includes its share of the bonds, so a formally empty shell has one too.", "In our tests against measurement (in arXiv:1505.05245 and arXiv:2007.11150), r²SCAN put the d states of Zn and Cd 1.6 to 3.2 eV too high.", "Energies are from the valence-band top, and states are counted down to −17 eV. A shell may have gaps between its marks, so its centre is a mean and needn't be a level. Weight in a distant band can pull a mark far out, and the centre too.", "The shares of the highest filled and the lowest empty state are means over any states that are degenerate with them. Those within 0.3 eV can differ, since a flatter band nearby can outweigh that state.", "The remaining notes are on the crystal's structure and ground state.", "The gap in r²SCAN is typically 20 to 30% too narrow, by our tests."], "caution": "Some of these results are doubtful; see the notes after them.", "values": {"filled_shells": {"Zn 3d": {"electrons_per_atom": 10.0, "centre_eV": -6.13, "lower_mark_eV": -6.5, "upper_mark_eV": -5.2}, "S 3p": {"electrons_per_atom": 5.2, "centre_eV": -2.63, "lower_mark_eV": -5.8, "upper_mark_eV": -0.8}}, "shares_within_0.3_eV_of_the_valence_band_top_percent": {"S 3p": 88, "Zn 3d": 10, "the rest": 2}, "shares_within_0.3_eV_of_the_conduction_band_bottom_percent": {"S 3p": 5, "the rest": 95}, "shares_of_the_highest_filled_state_percent": {"S 3p": 89, "Zn 3d": 10, "the rest": 1}, "shares_of_the_lowest_empty_state_percent": {"the rest": 100}}, "structure": {"cell": {"a": 3.81, "c": 43.599}, "sites": [["Zn", "1a", 0, 0, 0], ["Zn", "1a", 0, 0, 0.1429], ["Zn", "1a", 0, 0, 0.2859], ["Zn", "1a", 0, 0, 0.5001], ["Zn", "1a", 0, 0, 0.7143], ["Zn", "1b", "1/3", "2/3", 0.2144], ["Zn", "1b", "1/3", "2/3", 0.4286], ["Zn", "1b", "1/3", "2/3", 0.5716], ["Zn", "1b", "1/3", "2/3", 0.7857], ["Zn", "1b", "1/3", "2/3", 0.9287], ["Zn", "1c", "2/3", "1/3", 0.0715], ["Zn", "1c", "2/3", "1/3", 0.3573], ["Zn", "1c", "2/3", "1/3", 0.643], ["Zn", "1c", "2/3", "1/3", 0.8572], ["S", "1a", 0, 0, 0.0894], ["S", "1a", 0, 0, 0.2324], ["S", "1a", 0, 0, 0.4465], ["S", "1a", 0, 0, 0.6608], ["S", "1a", 0, 0, 0.9465], ["S", "1b", "1/3", "2/3", 0.1608], ["S", "1b", "1/3", "2/3", 0.3751], ["S", "1b", "1/3", "2/3", 0.5181], ["S", "1b", "1/3", "2/3", 0.7322], ["S", "1b", "1/3", "2/3", 0.8751], ["S", "1c", "2/3", "1/3", 0.0179], ["S", "1c", "2/3", "1/3", 0.3037], ["S", "1c", "2/3", "1/3", 0.5894], ["S", "1c", "2/3", "1/3", 0.8036]], "relaxed_in": "r²SCAN", "starting_structure": "a calculated one from the Materials Project"}, "ground_state": {"method": "r²SCAN", "program": "our DFT code", "energy_above_hull_meV_per_atom": 0, "magnetic_order": "none"}, "notes_on_the_results": {"notes": ["The rest of the states lies in shells that aren't named, such as most elements' outer s, or in no orbital, as between the atoms. At the conduction-band bottom it is so large that the named shells are a poor description. Most metals' empty p shells aren't projected on, so their neighbours' counts and shares take in part of that weight."]}, "run_times": {"this_property": ["Our DFT code, r²SCAN single point with density of states (28 atoms, 192 k-points, 867-point k-mesh for the density of states): 1.9 min on 16 vCPUs (AMD EPYC)."]}}